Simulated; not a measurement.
{"formula": "SrMgSnSe4", "space_group": "Fdd2", "property": "formation and cohesive energy", "units": {"formation energy": "eV per atom", "cohesive energy": "eV per atom"}, "notes": ["The measured volume is a single paper's, mostly at room temperature, and other papers' can differ from it by 1 or 2%.", "These energies are for 0 K, without zero-point motion, and without spin–orbit coupling unless their method names it.", "The starting structure is a measured one from the Crystallography Open Database, with 56 atoms in the primitive cell.", "A method without structure_from relaxed the crystal itself. Its time sums all of its runs on this crystal, with any search of magnetic orders. A method with structure_from starts from that ground state, whose runs its time leaves out, and so does one with relaxed_again_from, which then relaxes the crystal by its own method. Runs on elements and free atoms, which many crystals share, are mostly left out too. Machines differ, so like runs' times can differ severalfold. K-points are counted before symmetry."], "calculated": {"the local density approximation": [{"method": "LDA", "program": "our DFT code", "notes": ["Its PAW files were made for PBE, and in tests two programs' LDA formation energies typically differed by 0.01 eV per atom, and by 0.02 in oxides."], "values": {"formation energy": -1.098}, "volume_above_measured_percent": -5.1, "vCPU_hours": 1.1, "longest_run": "Our DFT code, LDA single point (56 atoms, 3×3×3 k-mesh): 83 s on 16 vCPUs (Intel Xeon)"}], "GGAs": [{"method": "AM05", "program": "VASP 6.6.1", "values": {"formation energy": -1.081}, "volume_above_measured_percent": 0.9}, {"method": "BLYP", "program": "our DFT code", "values": {"formation energy": -1.158}, "volume_above_measured_percent": 12.3, "vCPU_hours": 1.8, "longest_run": "Our DFT code, BLYP single point with band energies (56 atoms, 9 k-points, bands at 29 k-points): 1.9 min on 16 vCPUs (Intel Xeon)"}, {"method": "PBE", "program": "VASP 6.6.1", "values": {"formation energy": -1.103}, "volume_above_measured_percent": 4.8}, {"method": "PBE", "program": "our DFT code", "values": {"formation energy": -1.106}, "volume_above_measured_percent": 4.8, "vCPU_hours": 1.4, "longest_run": "Our DFT code, PBE single point with band energies (56 atoms, 9 k-points, bands at 12 k-points): 1.7 min on 16 vCPUs (AMD EPYC)"}, {"method": "PBEsol", "program": "our DFT code", "values": {"formation energy": -1.089}, "volume_above_measured_percent": -1.4, "vCPU_hours": 1.4, "longest_run": "Our DFT code, PBEsol single point with band energies (56 atoms, 2×2×2 k-mesh, bands at 4 k-points): 1.9 min on 16 vCPUs (Intel Xeon)"}, {"method": "PBEsol", "program": "VASP 6.6.1", "values": {"formation energy": -1.086}, "volume_above_measured_percent": -1.3}, {"method": "revPBE", "program": "our DFT code", "values": {"formation energy": -1.069}, "volume_above_measured_percent": 9.1, "vCPU_hours": 1.2, "longest_run": "Our DFT code, revPBE single point with band energies (56 atoms, 9 k-points, bands at 14 k-points): 59 s on 16 vCPUs (AMD EPYC)", "notes_on_the_results": {"notes": ["Its formation energy is from fcc Sr (space group Fm-3m, ferromagnetic in revPBE, unlike the real metal), hcp Mg (space group P6_3/mmc), grey Sn (space group Fd-3m) and trigonal Se (space group P3_121)."]}}, {"method": "RPBE", "program": "our DFT code", "values": {"formation energy": -1.06}, "volume_above_measured_percent": 10.6, "vCPU_hours": 1.4, "longest_run": "Our DFT code, RPBE single point with band energies (56 atoms, 9 k-points, bands at 14 k-points): 72 s on 16 vCPUs (AMD EPYC)", "notes_on_the_results": {"notes": ["Its formation energy is from fcc Sr (space group Fm-3m, ferromagnetic in RPBE, unlike the real metal), hcp Mg (space group P6_3/mmc), grey Sn (space group Fd-3m) and trigonal Se (space group P3_121)."]}}], "GGAs with dispersion forces": [{"method": "BEEF-vdW", "program": "VASP 6.6.1", "values": {"formation energy": -1.132}, "volume_above_measured_percent": 7.2}, {"method": "optB86b-vdW", "program": "VASP 6.6.1", "values": {"formation energy": -1.123}, "volume_above_measured_percent": 0.7}, {"method": "optB88-vdW", "program": "VASP 6.6.1", "values": {"formation energy": -1.161}, "volume_above_measured_percent": 2.4}, {"method": "PBE+D3", "program": "our DFT code", "values": {"formation energy": -1.105}, "volume_above_measured_percent": -1.2, "vCPU_hours": 1.2, "longest_run": "Our DFT code, PBE+D3 relaxation (56 atoms, 9 k-points, 7 steps): 59 s on 16 vCPUs (AMD EPYC)"}, {"method": "rev-vdW-DF2", "program": "VASP 6.6.1", "values": {"formation energy": -1.119}, "volume_above_measured_percent": 1.2}, {"method": "revPBE+D3", "program": "our DFT code", "values": {"formation energy": -1.098}, "volume_above_measured_percent": -2.8, "vCPU_hours": 1.1, "longest_run": "Our DFT code, revPBE+D3 single point (56 atoms, 3×3×3 k-mesh): 63 s on 16 vCPUs (Intel Xeon)"}, {"method": "rVV10", "program": "VASP 6.6.1", "values": {"formation energy": -1.094}, "volume_above_measured_percent": 4.4}, {"method": "vdW-DF-cx", "program": "VASP 6.6.1", "values": {"formation energy": -1.107}, "volume_above_measured_percent": -0.7}, {"method": "vdW-DF2", "program": "VASP 6.6.1", "values": {"formation energy": -1.162}, "volume_above_measured_percent": 11.8}, {"method": "vdW-DF3-opt2", "program": "VASP 6.6.1", "values": {"formation energy": -1.112}, "volume_above_measured_percent": 0.4}], "meta-GGAs": [{"method": "MS2", "program": "VASP 6.6.1", "values": {"formation energy": -1.189}, "volume_above_measured_percent": 1.4}, {"method": "r²SCAN", "program": "our DFT code", "values": {"formation energy": -1.291, "cohesive energy": 3.7}, "volume_above_measured_percent": 2.8, "vCPU_hours": 1.6, "longest_run": "Our DFT code, r²SCAN single point (56 atoms, 3×3×3 k-mesh): 1.8 min on 16 vCPUs (Intel Xeon)"}, {"method": "r²SCAN", "program": "VASP 6.6.1", "values": {"formation energy": -1.291, "cohesive energy": 3.7}, "volume_above_measured_percent": 2.7}, {"method": "r²SCAN", "program": "ABINIT 10.8.3", "values": {"formation energy": -1.292}, "volume_above_measured_percent": 2.8}, {"method": "r²SCAN+D3", "program": "our DFT code", "values": {"formation energy": -1.299}, "volume_above_measured_percent": 0.3, "vCPU_hours": 1.7, "longest_run": "Our DFT code, r²SCAN+D3 single point with band energies (56 atoms, 2×2×2 k-mesh, bands at 14 k-points): 2.7 min on 16 vCPUs (AMD EPYC)", "notes_on_the_results": {"notes": ["Its formation energy is from fcc Sr (space group Fm-3m, ferromagnetic in r²SCAN+D3, unlike the real metal; the moments lower it by about 8 meV per atom), hcp Mg (space group P6_3/mmc), grey Sn (space group Fd-3m) and trigonal Se (space group P3_121)."]}}, {"method": "r²SCAN+D4", "program": "our DFT code", "values": {"formation energy": -1.296}, "volume_above_measured_percent": 1.1, "vCPU_hours": 1.6, "longest_run": "Our DFT code, r²SCAN+D4 single point (56 atoms, 3×3×3 k-mesh): 93 s on 16 vCPUs (Intel Xeon)", "notes_on_the_results": {"notes": ["Its formation energy is from fcc Sr (space group Fm-3m, ferromagnetic in r²SCAN+D4, unlike the real metal; the moments lower it by about 8 meV per atom), hcp Mg (space group P6_3/mmc), grey Sn (space group Fd-3m) and trigonal Se (space group P3_121)."]}}, {"method": "r²SCAN+rVV10", "program": "our DFT code", "values": {"formation energy": -1.289, "cohesive energy": 3.86}, "volume_above_measured_percent": 0.5, "vCPU_hours": 1.6, "longest_run": "Our DFT code, r²SCAN+rVV10 single point (56 atoms, 9 k-points, spin-polarised): 2.1 min on 16 vCPUs (Intel Xeon)", "notes_on_the_results": {"notes": ["Its formation energy is from fcc Sr (space group Fm-3m, ferromagnetic in r²SCAN+rVV10, unlike the real metal; the moments lower it by about 8 meV per atom), hcp Mg (space group P6_3/mmc), grey Sn (space group Fd-3m) and trigonal Se (space group P3_121)."]}}, {"method": "SCAN", "program": "VASP 6.6.1", "values": {"formation energy": -1.232}, "volume_above_measured_percent": 1.3, "notes_on_the_results": {"notes": ["Its formation energy is from fcc Sr (space group Fm-3m, ferromagnetic in SCAN, unlike the real metal), hcp Mg (space group P6_3/mmc), grey Sn (space group Fd-3m) and trigonal Se (space group P3_121)."]}}, {"method": "r²SCAN+rVV10, corrected for spin–orbit coupling", "program": "our DFT code", "structure_from": "r²SCAN+rVV10", "spin_orbit_shift_from": {"formation energy": "r²SCAN+rVV10+SOC in our DFT code"}, "values": {"formation energy": -1.287}, "vCPU_hours": 0.81, "longest_run": "Our DFT code, r²SCAN+rVV10+SOC single point with band energies (56 atoms, 4 k-points, bands at 9 k-points): 3.0 min on 16 vCPUs (AMD EPYC)", "notes_on_the_results": {"notes": ["Its formation energy is from fcc Sr (space group Fm-3m, ferromagnetic in r²SCAN+rVV10, unlike the real metal; the moments lower it by about 8 meV per atom), hcp Mg (space group P6_3/mmc), grey Sn (space group Fd-3m) and trigonal Se (space group P3_121)."]}}, {"method": "r²SCAN, corrected for spin–orbit coupling", "program": "our DFT code", "structure_from": "r²SCAN", "spin_orbit_shift_from": {"formation energy": "r²SCAN+SOC in our DFT code"}, "values": {"formation energy": -1.289}, "vCPU_hours": 1.7, "longest_run": "Our DFT code, r²SCAN+SOC single point with band energies (56 atoms, 4 k-points, bands at 9 k-points): 6.3 min on 16 vCPUs (AMD EPYC)"}], "hybrid functionals": [{"method": "B3LYP", "program": "our DFT code", "values": {"formation energy": -1.288}, "volume_above_measured_percent": 8.9, "vCPU_hours": 10, "longest_run": "Our DFT code, B3LYP single point with band energies (56 atoms, 4 k-points, bands at 2 k-points): 10 min on 32 vCPUs (Intel Xeon)"}, {"method": "HSE06", "program": "our DFT code", "values": {"formation energy": -1.24}, "volume_above_measured_percent": 2.9, "vCPU_hours": 7.6, "longest_run": "Our DFT code, r²SCAN single point with band energies (56 atoms, 9 k-points, bands at 12 k-points): 4.4 min on 16 vCPUs (Intel Xeon)", "notes_on_the_results": {"notes": ["Its formation energy is from fcc Sr (space group Fm-3m, ferromagnetic in the lowest state that our search found in HSE06, unlike the real metal; the moments lower it by about 5 meV per atom), hcp Mg (space group P6_3/mmc), grey Sn (space group Fd-3m) and trigonal Se (space group P3_121)."]}}, {"method": "HSE06", "program": "VASP 6.6.1", "values": {"formation energy": -1.243}, "volume_above_measured_percent": 2.7}, {"method": "HSE06+D3", "program": "our DFT code", "values": {"formation energy": -1.275}, "volume_above_measured_percent": -4.1, "vCPU_hours": 5.8, "longest_run": "Our DFT code, HSE06+D3 relaxation (56 atoms, 4 k-points, 5 steps): 4.0 min on 32 vCPUs (AMD EPYC)", "notes_on_the_results": {"notes": ["Its formation energy is from fcc Sr (space group Fm-3m, ferromagnetic in the lowest state that our search found in HSE06+D3, unlike the real metal; the moments lower it by about 5 meV per atom), hcp Mg (space group P6_3/mmc), grey Sn (space group Fd-3m) and trigonal Se (space group P3_121)."]}}, {"method": "HSEsol", "program": "our DFT code", "values": {"formation energy": -1.25}, "volume_above_measured_percent": -1.2, "vCPU_hours": 26, "longest_run": "Our DFT code, HSEsol relaxation (56 atoms, 4 k-points, 5 steps): 30 min on 32 vCPUs (AMD EPYC)", "notes_on_the_results": {"notes": ["Its formation energy is from fcc Sr (space group Fm-3m, ferromagnetic in the lowest state that our search found in HSEsol, unlike the real metal), hcp Mg (space group P6_3/mmc), grey Sn (space group Fd-3m) and trigonal Se (space group P3_121)."]}}, {"method": "PBE0", "program": "our DFT code", "values": {"formation energy": -1.254}, "volume_above_measured_percent": 2.7, "vCPU_hours": 6.9, "longest_run": "Our DFT code, PBE0 relaxation (56 atoms, 4 k-points, 5 steps): 5.2 min on 32 vCPUs (Intel Xeon)"}, {"method": "r²SCAN0", "program": "our DFT code", "values": {"formation energy": -1.364}, "volume_above_measured_percent": 1.9, "vCPU_hours": 7.4, "longest_run": "Our DFT code, r²SCAN single point with band energies (56 atoms, 9 k-points, bands at 28 k-points): 6.3 min on 16 vCPUs (Intel Xeon)", "notes_on_the_results": {"notes": ["Its formation energy is from fcc Sr (space group Fm-3m, ferromagnetic in the lowest state that our search found in r²SCAN0, unlike the real metal), hcp Mg (space group P6_3/mmc), grey Sn (space group Fd-3m) and trigonal Se (space group P3_121)."]}}, {"method": "r²SCANh", "program": "our DFT code", "values": {"formation energy": -1.323}, "volume_above_measured_percent": 2.5, "vCPU_hours": 6.5, "longest_run": "Our DFT code, r²SCANh single point with band energies (56 atoms, 4 k-points, bands at 2 k-points): 4.1 min on 32 vCPUs (Intel Xeon)", "notes_on_the_results": {"notes": ["Its formation energy is from fcc Sr (space group Fm-3m, ferromagnetic in the lowest state that our search found in r²SCANh, unlike the real metal; the moments lower it by about 15 meV per atom), hcp Mg (space group P6_3/mmc), grey Sn (space group Fd-3m) and trigonal Se (space group P3_121)."]}}, {"method": "HSE06, corrected for spin–orbit coupling", "program": "our DFT code", "structure_from": "HSE06", "spin_orbit_shift_from": {"formation energy": "r²SCAN+SOC in our DFT code"}, "values": {"formation energy": -1.237}, "vCPU_hours": 8.6, "longest_run": "Our DFT code, r²SCAN+SOC single point with band energies (56 atoms, 4 k-points, bands at 9 k-points): 16 min on 16 vCPUs (Intel Xeon)", "notes_on_the_results": {"notes": ["Its formation energy is from fcc Sr (space group Fm-3m, ferromagnetic in the lowest state that our search found in HSE06, unlike the real metal; the moments lower it by about 5 meV per atom), hcp Mg (space group P6_3/mmc), grey Sn (space group Fd-3m) and trigonal Se (space group P3_121)."]}}]}, "without_a_value": [{"methods": ["revTPSS in VASP"], "why": "Our set-up doesn't run it."}, {"methods": ["r²SCAN-L in VASP"], "why": "Our set-up doesn't run it."}, {"methods": ["OFR2 in VASP"], "why": "It gave no result. The electrons did not reach self-consistency."}], "notes_on_the_results": {"notes_on_several_methods": [{"methods": ["r²SCAN", "r²SCAN, corrected for spin–orbit coupling"], "note": "Its formation energy is from fcc Sr (space group Fm-3m, ferromagnetic in r²SCAN, unlike the real metal; the moments lower it by about 8 meV per atom), hcp Mg (space group P6_3/mmc), grey Sn (space group Fd-3m) and trigonal Se (space group P3_121)."}]}}